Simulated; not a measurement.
{"material": "amorphous SiO₂/largely crystalline HfO₂ with an oxide layer of 75% Y and 25% Sc", "family": "dipole layers between amorphous silica and largely crystalline hafnia", "design": {"dopant": "Y", "codopant": "Sc", "share": 25}, "added_cations_1e14_per_cm2": {"Sc": 1.81, "Y": 5.44}, "method": "Learned potentials made this structure. NEP89 quenched the two films, and PET-MAD relaxed them, and then, with every mass set to 25 u, melted the middle of the stack at 5000 K, held it at 3200 K for 4.5 ps, cooled it to 1400 K in 9 ps and then to 100 K, and relaxed it. r²SCAN at 500 eV (PAW, Γ point, dipole correction) then relaxed it for up to 12 steps, towards 0.12 eV/Å. Atoms tagged 0 stayed where the potentials put them, and those tagged 2 moved as one body. The undoped stacks' and crystalline oxides' values were calculated beforehand in the DFT code, with the same PAW files. A threshold shift is the vacuum step of a blank, which is the same stack with a layer of HfO₂, less this stack's.", "check_against_measurements": "This method missed its check: for six elements, differences between mean shifts were 0.32 V off, where 0.25 was allowed and predicting no change gives 0.44. That supports a large change's direction, and not its size. The other quantities are unchecked. Measured with Sc alone, in other stacks: −0.05 V for a whole film of its oxide, with fixed charge taken out (Adachi et al., ECS Transactions 11(4), 157, 2007). Measured with Y alone, in other stacks: −0.14 V for 0.1 nm of its oxide, and −0.22 V for 0.7 nm (Zheng et al., IEEE Transactions on Electron Devices, 2022).", "limits": "There is no silicon channel, gate metal or fixed charge, and the layer was put at the interface by hand. The potentials have no explicit long-range electrostatics. PET-MAD's energies favour large dipoles more than r²SCAN's do, so it probably exaggerates differences between layers. The slab's free faces can set its gap. The melt's height is fixed by an assumed volume for each oxide, which the added thickness mostly repeats.", "note": "This is one small glass. Its step scatters from glass to glass by 0.6 to 1.2 V, depending on the layer, so only the mean of many is a prediction. A state's shares are as the DFT code divides it among the atoms, and another division would give other shares.", "zero_of_the_shifts": "The blank only adds HfO₂ to HfO₂, which should shift nothing, yet its vacuum step lies 0.26 ± 0.05 V from that of the stack with no layer, for an unknown cause. So the zero of these shifts is unsure by about that much, and those from the blank were mostly more negative than the measured ones.", "threshold_shift_of_all_cells_V": {"mean": -0.371, "standard_error": 0.071, "cells": 128, "mean_from_the_stack_with_no_layer": -0.106}, "r2SCAN": {"vacuum_step_hafnia_less_silica_eV": -1.171, "slab_gap_eV": 3.924, "highest_filled_state_shares": {"O": 0.96, "Si": 0.0, "Hf": 0.03, "Y": 0.01, "Sc": 0.01}, "lowest_empty_state_shares": {"O": 0.48, "Si": 0.0, "Hf": 0.34, "Y": 0.0, "Sc": 0.17}, "threshold_shift_V": -0.354, "largest_force_left_eV_per_angstrom": 0.101, "dopants": {"Sc": {"effective_coordination_number": 4.42, "oxygen_bond_angstrom": 2.041, "share_of_its_oxygens_on_Si": 0.0, "share_of_its_oxygens_on_Hf": 0.89}, "Y": {"effective_coordination_number": 4.6, "oxygen_bond_angstrom": 2.21, "share_of_its_oxygens_on_Si": 0.56, "share_of_its_oxygens_on_Hf": 0.44}}, "Si_O_Si_bridges": 42, "oxygens_on_one_Si": 12, "O_O_bonds": 0}, "structure_from_the_learned_potentials": {"cell_angstrom": [10.5, 10.5, 29.0], "elements": "O Si Si O O O Si O O O O Si O Si Si O Si Si O O O Si Si O O O O O O O O O Si O O O Si Si O O O Si O O O O Si O Si O Si O O O O Si O O Si Si O O Si Si O O Si O Si O O O Hf O O Hf O O Hf O O O Hf Hf Hf O O Hf O O Hf O O Hf O O O Hf O O O O O O Hf Hf O O O O O O O O O O O Hf Hf O O O O O O Hf Hf O O Hf O O Hf Hf Hf O O O O Hf O Hf Hf Hf Y Y O O O Y O Sc O O O O O O O Y O Y Y Sc", "tags": "11011110011110101111101110110111100101000000001100000110011111001001000012212211222112212211122211111112211121121222122111212212221122222111122111111111111111111111", "positions_angstrom": [[1.549, 2.471, 9.632], [1.696, 8.102, 9.534], [0.545, 3.571, 8.934], [2.972, 3.257, 11.96], [0.005, 4.465, 10.139], [8.764, 4.155, 12.101], [4.768, 0.856, 15.845], [4.433, 6.752, 5.347], [5.133, 9.379, 5.843], [8.223, 8.832, 9.92], [4.843, 5.504, 9.572], [9.221, 7.756, 10.624], [8.912, 10.32, 13.847], [8.955, 9.348, 6.983], [5.42, 9.121, 11.785], [5.259, 4.156, 5.403], [5.582, 6.471, 13.221], [8.426, 9.649, 12.474], [1.754, 9.252, 13.278], [4.919, 1.457, 10.401], [6.826, 5.816, 12.385], [8.358, 6.497, 8.237], [2.586, 9.778, 12.032], [6.434, 3.238, 12.671], [4.374, 1.843, 14.635], [4.256, 7.725, 7.784], [8.769, 6.431, 9.822], [0.656, 5.288, 12.597], [6.817, 6.023, 8.161], [5.522, 9.4, 10.211], [4.188, 10.048, 12.395], [8.96, 8.108, 12.201], [5.748, 0.41, 9.563], [9.848, 2.943, 7.96], [9.446, 10.3, 8.197], [4.605, 5.227, 13.609], [4.066, 5.213, 5.781], [1.864, 2.37, 11.219], [5.896, 3.523, 7.813], [5.955, 1.586, 5.888], [10.474, 4.151, 5.67], [6.244, 3.152, 6.267], [1.408, 8.662, 8.02], [2.59, 8.597, 5.78], [10.284, 9.016, 6.058], [8.441, 7.936, 7.557], [7.188, 4.338, 11.793], [9.219, 0.111, 11.267], [6.064, 0.06, 6.501], [7.864, 3.404, 6.081], [1.165, 8.214, 6.487], [2.559, 4.74, 5.333], [1.379, 4.453, 7.836], [7.356, 0.804, 9.583], [2.027, 0.829, 11.748], [1.242, 4.994, 6.285], [0.971, 6.608, 6.316], [2.516, 6.704, 9.394], [10.301, 4.281, 11.745], [8.645, 10.369, 9.67], [5.014, 7.624, 12.203], [6.943, 4.189, 10.176], [9.262, 3.897, 6.745], [3.867, 6.323, 8.574], [2.518, 9.056, 10.575], [5.434, 0.229, 8.001], [4.122, 8.143, 6.186], [0.28, 7.93, 10.286], [6.134, 4.733, 8.874], [9.126, 5.378, 7.387], [7.634, 10.082, 6.344], [3.843, 5.244, 7.38], [1.285, 2.019, 16.396], [5.576, 7.662, 21.85], [5.574, 10.386, 21.657], [9.097, 7.314, 16.484], [9.075, 7.662, 21.849], [7.327, 5.176, 23.611], [2.169, 3.805, 19.707], [2.348, 5.407, 18.586], [9.078, 10.385, 21.657], [0.324, 2.735, 23.661], [9.075, 3.883, 23.238], [1.966, 0.338, 19.245], [5.35, 1.9, 19.097], [3.824, 5.176, 23.612], [9.073, 2.411, 21.849], [9.198, 2.268, 19.258], [3.824, 7.984, 23.663], [7.325, 2.734, 23.667], [9.236, 5.57, 19.406], [3.732, 1.231, 20.067], [5.673, 7.652, 18.393], [9.076, 9.132, 23.24], [0.326, 7.984, 23.663], [0.326, 10.427, 23.614], [0.77, 9.121, 19.497], [1.768, 5.8, 16.678], [10.166, 2.285, 15.026], [10.058, 2.303, 17.423], [7.257, 1.929, 19.969], [3.941, 9.876, 15.918], [0.416, 6.556, 20.095], [0.324, 5.177, 23.612], [2.076, 3.882, 23.238], [1.916, 9.156, 15.653], [3.292, 9.212, 19.476], [8.406, 4.033, 18.424], [7.325, 10.425, 23.614], [1.657, 0.626, 14.966], [7.506, 2.836, 15.964], [9.077, 5.136, 21.654], [0.296, 1.195, 20.079], [2.076, 10.385, 21.657], [5.576, 5.136, 21.655], [5.576, 2.411, 21.851], [2.307, 6.703, 14.993], [5.576, 3.883, 23.238], [7.325, 6.547, 22.138], [4.419, 3.788, 19.539], [10.362, 5.631, 17.179], [2.071, 2.37, 18.361], [2.076, 2.411, 21.849], [5.851, 10.387, 18.806], [3.825, 2.735, 23.664], [3.825, 1.296, 22.14], [5.453, 5.595, 19.196], [7.326, 7.984, 23.665], [2.074, 5.136, 21.655], [2.075, 9.132, 23.239], [0.099, 8.379, 15.766], [1.946, 3.96, 15.729], [0.324, 6.546, 22.137], [5.576, 9.133, 23.24], [0.324, 1.296, 22.138], [2.075, 7.663, 21.847], [3.825, 10.426, 23.615], [8.997, 7.515, 18.501], [4.714, 1.746, 17.223], [2.076, 7.51, 19.35], [3.941, 6.761, 20.08], [7.324, 1.297, 22.14], [3.825, 6.547, 22.137], [5.175, 8.927, 19.804], [4.756, 2.001, 12.49], [0.229, 0.936, 13.421], [2.214, 7.736, 17.384], [0.12, 3.874, 19.78], [8.815, 0.319, 18.382], [8.316, 0.639, 16.098], [1.594, 0.05, 17.3], [9.114, 3.858, 16.374], [5.452, 5.139, 17.316], [6.795, 9.692, 12.457], [7.894, 8.839, 16.308], [0.431, 2.732, 11.986], [7.298, 6.096, 20.023], [6.252, 0.208, 15.687], [8.149, 5.619, 15.776], [6.21, 4.549, 15.458], [5.962, 7.074, 14.667], [5.789, 8.535, 16.31], [2.451, 4.945, 13.698], [9.346, 9.337, 19.493]]}, "structure_after_r2SCAN": {"cell_angstrom": [10.5, 10.5, 29.0], "elements": "O Si Si O O O Si O O O O Si O Si Si O Si Si O O O Si Si O O O O O O O O O Si O O O Si Si O O O Si O O O O Si O Si O Si O O O O Si O O Si Si O O Si Si O O Si O Si O O O Hf O O Hf O O Hf O O O Hf Hf Hf O O Hf O O Hf O O Hf O O O Hf O O O O O O Hf Hf O O O O O O O O O O O Hf Hf O O O O O O Hf Hf O O Hf O O Hf Hf Hf O O O O Hf O Hf Hf Hf Y Y O O O Y O Sc O O O O O O O Y O Y Y Sc", "tags": "11011110011110101111101110110111100101000000001100000110011111001001000012212211222112212211122211111112211121121222122111212212221122222111122111111111111111111111", "positions_angstrom": [[1.533, 2.427, 9.555], [1.71, 8.113, 9.523], [0.545, 3.571, 8.934], [3.042, 3.224, 11.785], [0.023, 4.555, 10.056], [8.84, 4.216, 12.037], [4.718, 0.746, 15.551], [4.433, 6.752, 5.347], [5.133, 9.379, 5.843], [8.236, 8.856, 9.923], [4.844, 5.496, 9.573], [9.24, 7.774, 10.614], [8.896, 10.358, 13.804], [8.955, 9.348, 6.983], [5.42, 9.157, 11.727], [5.259, 4.156, 5.403], [5.581, 6.444, 13.035], [8.42, 9.654, 12.446], [1.931, 9.063, 13.172], [4.944, 1.515, 10.318], [6.864, 5.881, 12.194], [8.358, 6.497, 8.237], [2.611, 9.798, 11.959], [6.572, 3.29, 12.692], [4.259, 1.783, 14.404], [4.256, 7.725, 7.784], [8.765, 6.454, 9.822], [0.705, 5.444, 12.47], [6.817, 6.023, 8.161], [5.564, 9.432, 10.16], [4.209, 10.133, 12.281], [8.972, 8.127, 12.189], [5.778, 0.438, 9.534], [9.848, 2.943, 7.96], [9.446, 10.3, 8.197], [4.652, 5.14, 13.301], [4.066, 5.213, 5.781], [1.898, 2.339, 11.125], [5.896, 3.523, 7.813], [5.955, 1.586, 5.888], [10.474, 4.151, 5.67], [6.244, 3.152, 6.267], [1.408, 8.662, 8.02], [2.59, 8.597, 5.78], [10.284, 9.016, 6.058], [8.441, 7.936, 7.557], [7.267, 4.377, 11.733], [9.215, 0.153, 11.254], [6.064, 0.06, 6.501], [7.864, 3.404, 6.081], [1.165, 8.214, 6.487], [2.559, 4.74, 5.333], [1.379, 4.453, 7.836], [7.38, 0.836, 9.553], [1.92, 0.811, 11.724], [1.242, 4.994, 6.285], [0.971, 6.608, 6.316], [2.523, 6.705, 9.406], [10.365, 4.408, 11.659], [8.655, 10.386, 9.659], [4.999, 7.655, 12.096], [6.97, 4.146, 10.14], [9.262, 3.897, 6.745], [3.867, 6.323, 8.574], [2.551, 9.123, 10.479], [5.434, 0.229, 8.001], [4.122, 8.143, 6.186], [0.295, 7.958, 10.282], [6.134, 4.733, 8.874], [9.126, 5.378, 7.387], [7.634, 10.082, 6.344], [3.843, 5.244, 7.38], [1.355, 1.997, 16.111], [5.649, 7.527, 21.489], [5.647, 10.25, 21.295], [9.024, 7.131, 16.153], [9.148, 7.527, 21.487], [7.4, 5.041, 23.25], [2.232, 3.739, 19.354], [2.371, 5.332, 18.214], [9.151, 10.25, 21.296], [0.398, 2.6, 23.3], [9.148, 3.748, 22.877], [2.034, 0.22, 18.9], [5.396, 1.83, 18.764], [3.897, 5.041, 23.25], [9.146, 2.276, 21.487], [9.263, 2.095, 18.916], [3.897, 7.849, 23.302], [7.398, 2.599, 23.306], [9.319, 5.401, 19.03], [3.826, 1.089, 19.712], [5.71, 7.512, 18.11], [9.15, 8.997, 22.879], [0.399, 7.849, 23.302], [0.399, 10.292, 23.253], [0.85, 9.006, 19.176], [1.706, 5.807, 16.363], [10.441, 2.752, 14.68], [10.061, 2.041, 17.024], [7.307, 1.781, 19.622], [3.87, 9.799, 15.593], [0.469, 6.439, 19.741], [0.397, 5.042, 23.25], [2.149, 3.747, 22.877], [1.879, 9.043, 15.324], [3.372, 9.098, 19.135], [8.458, 3.834, 18.112], [7.398, 10.29, 23.253], [1.36, 0.529, 14.696], [7.563, 2.616, 15.654], [9.15, 5.001, 21.293], [0.383, 1.085, 19.733], [2.149, 10.25, 21.296], [5.649, 5.001, 21.294], [5.649, 2.276, 21.49], [2.427, 6.675, 14.72], [5.649, 3.748, 22.877], [7.398, 6.412, 21.777], [4.443, 3.675, 19.225], [10.305, 5.459, 16.904], [2.128, 2.281, 18.04], [2.149, 2.276, 21.488], [5.902, 10.263, 18.38], [3.898, 2.6, 23.303], [3.898, 1.161, 21.778], [5.544, 5.485, 18.891], [7.399, 7.849, 23.304], [2.147, 5.001, 21.294], [2.148, 8.997, 22.878], [0.121, 8.056, 15.503], [2.134, 3.983, 15.542], [0.397, 6.411, 21.776], [5.649, 8.998, 22.879], [0.397, 1.161, 21.777], [2.148, 7.528, 21.486], [3.898, 10.291, 23.254], [9.026, 7.367, 18.166], [4.719, 1.644, 16.917], [2.151, 7.402, 19.035], [3.984, 6.616, 19.743], [7.397, 1.162, 21.779], [3.898, 6.412, 21.776], [5.248, 8.864, 19.468], [4.845, 2.098, 12.362], [0.014, 1.202, 13.246], [2.274, 7.683, 17.082], [0.184, 3.738, 19.411], [8.842, 0.115, 18.16], [8.197, 0.412, 16.002], [1.666, -0.032, 16.982], [9.156, 3.719, 16.045], [5.639, 4.912, 17.066], [6.798, 9.707, 12.407], [7.827, 8.673, 16.033], [0.507, 2.867, 11.854], [7.387, 5.963, 19.683], [6.179, 0.076, 15.346], [8.162, 5.419, 15.39], [6.257, 4.329, 15.152], [5.934, 6.973, 14.502], [5.697, 8.439, 16.074], [2.514, 4.909, 13.498], [9.427, 9.104, 19.217]]}, "run_times": ["melt and quench of 2 cells with the learned potential PET-MAD, 64 runs (164 atoms): 2,374 to 6,176 s each on 4 vCPUs (AMD EPYC, Intel Xeon).", "r²SCAN relaxation, 128 runs (164 atoms): 116 to 1,543 s each on 16 vCPUs (AMD EPYC, Intel Xeon).", "HSE06 single point, 4 runs (164 atoms): 417 to 856 s each on 16 vCPUs (AMD EPYC, Intel Xeon)."]}